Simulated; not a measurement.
{"formula": "CuSc6S4", "space_group": "Cmcm", "property": "optical response and colour of a metal", "method": {"name": "r²SCAN", "program": "dft", "known_error": "In our tests on 21 metals, its reflectance near 633 nm missed the measured one by 4 percentage points in the median, but by 19 to 28 in copper, TiN and AuAl₂, and in an earlier test by 38 in VN."}, "notes": ["The spectrum is that of independent particles, without local fields or spin–orbit coupling. The free electrons' damping isn't calculated, but taken as 0.1 eV. The transitions between bands are smeared by 0.1 eV, and their lifetimes, which would smooth peaks and dips, are left out.", "A reflectance is a flat surface's at normal incidence, and the colour is that of its mirror reflection in daylight. They and ε are means over polarisations. The film is free-standing and has that mean ε, and the sunlight is AM1.5G. The sphere is far smaller than the wavelength, and a value for a range is a mean over photon energy.", "The lowest plasmon is taken as the first energy at which ε₁ rises through zero with an ε₂ under 2, or under 5 if that zero is sharp. The strongest peak of energy loss can lie far higher. Over 8 eV ε₁ often grazes zero, so the plasmon can be many eV wide, and another zero could have counted. Its energy hasn't been tested against measurement."], "structure": {"cell": {"a": 3.641, "b": 11.992, "c": 18.711}, "sites": [["Cu", "4c", 0, 0.1625, 0.25], ["Sc", "4a", 0, 0, 0], ["Sc", "4c", 0, 0.8289, 0.25], ["Sc", "8f", 0, 0.2741, 0.0885], ["Sc", "8f", 0, 0.4486, 0.6653], ["S", "8f", 0, 0.0872, 0.6248], ["S", "8f", 0, 0.3602, 0.5403]], "relaxed_in": "r²SCAN", "starting_structure": "a calculated one from the Alexandria database"}, "values": {"unscreened_plasma_energy_of_free_electrons_eV": 2.49, "least_unscreened_plasma_energy_over_polarisations_eV": 1.87, "polarisation_of_plasmon_and_onset": "along a", "lowest_plasmon_eV": 12.39, "interband_onset_eV": null, "reflectance_percent": {"450 nm": 33, "550 nm": 46, "633 nm": 56, "650 nm": 57}, "permittivity_at_633_nm": {"ε1": -5.4, "ε2": 10}, "interband_ε2": {"0.5 eV": 62, "0.75 eV": 35, "1 eV": 27, "1.25 eV": 27, "1.5 eV": 19, "2 eV": 9.4, "3 eV": 5.4, "5 eV": 5.5}, "plasmonic_quality_−ε1/ε2_at_633_nm": 0.53, "colour_CIELAB": {"L*": 74, "a*": 4, "b*": 16, "C*": 17}, "sunlight_absorbed_by_an_opaque_piece_percent": 45, "daylight_through_a_10_nm_film_percent": 49, "width_of_hyperbolic_range_eV": 0.0, "absorption_of_a_small_sphere_in_water_um2_per_um3": {"400 to 700 nm": 31, "700 to 1350 nm": 7.0}, "mean_interband_ε2_from_800_to_2500_nm": 31}, "ground_state": {"method": "r²SCAN", "program": "dft", "energy_above_hull_meV_per_atom": 0, "magnetic_order": "none"}, "notes_on_the_results": {"notes": ["The free electrons' plasma energy is 2.49 eV (3.0 along a, 2.5 along b and 1.9 along c). The plasmon is given for light polarised along a, where the crystal conducts best. That polarisation's ε₁ first rises through zero at 2.47 eV, but with an ε₂ of 6.2 that is too damped to count as a plasmon. The lowest zero that is sharp, or has little loss, is the plasmon at 12.39 eV.", "Up to 8 eV, the mean ε₂ of the transitions between bands has a local peak of 6.4 at 6.6 eV. For light polarised along a, the ε₂ of the transitions between bands is already over 1 at 0.3 eV, the lowest energy that is looked at, so no onset is given. A clear window, in which it stays under 1 just above the plasmon, is looked for only where the plasmon lies under 5 eV.", "At 633 nm, depending on the polarisation, it reflects 54% along a, 55% along b and 59% along c, a contrast of 5 points.", "Between 0.5 and 5 eV, a small sphere of it in water absorbs with its most prominent peak at 4.32 eV, where its cross-section for each volume is 46 μm² per μm³ and ε is 1.1 + 4.4i for the polarisation that absorbs most. The sphere's plasmon needs ε₁ near −3.5 and a small ε₂.", "From 7.05 eV to 7.98 eV, ε₁ is negative for one polarisation and positive for another, and that is the widest of several such stretches. But to count as hyperbolic it has to be larger in size than ε₂ in both, and no such range is 0.05 eV wide. Within that stretch it comes nearest at 7.62 eV, where ε is −0.47 + 5.3i along a, −0.49 + 5.6i along b and 0.51 + 5.8i along c."]}, "run_times": {"this_property": ["r²SCAN single point with independent-particle optics (22 atoms, 160 k-points, 291 bands, k·p interpolation between the k-points): 2.4 min on 16 vCPUs (Intel Xeon)."]}}